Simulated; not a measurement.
{"formula": "SrAcAlS4", "space_group": "P2_1/m", "property": "electric field gradients and quadrupole couplings", "method": {"name": "r²SCAN+rVV10", "program": "dft", "known_error": "In our tests on 74 crystals, 83 quadrupole couplings of various elements lay typically 10% from the measured ones, and within 25% four times in five, though small ones can be far off."}, "notes": ["The gradients are for atoms at rest. Vzz is the tensor's principal value of largest size. A coupling is the size of eQVzz/h, for the isotope's tabulated quadrupole moment Q (Stone, IAEA, INDC(NDS)-0833, 2021). A site's number counts its element's sites in the structure's order.", "We haven't compared a gradient at Ac with measurement, so the known error doesn't cover it.", "The values leave out spin–orbit coupling.", "The remaining notes are on the crystal's structure and ground state.", "The gap in r²SCAN+rVV10 is typically 20 to 30% too narrow, by our tests."], "values": {"sites": {"Sr": {"Vzz_1e21_V_per_m2": -3.03, "asymmetry": 0.29, "isotope": "87Sr", "quadrupole_coupling_size_MHz": 22.3, "highest_NQR_line_MHz": 3.7}, "Al": {"Vzz_1e21_V_per_m2": -0.75, "asymmetry": 0.46, "Vzz_axis": "at 29° to its shortest bond (to S)", "isotope": "27Al", "quadrupole_coupling_size_MHz": 2.66, "highest_NQR_line_MHz": 0.769}, "Ac": {"Vzz_1e21_V_per_m2": -22.6, "asymmetry": 0.68}, "S1": {"Vzz_1e21_V_per_m2": 3.91, "asymmetry": 0.23, "isotope": "33S", "quadrupole_coupling_size_MHz": 6.56, "highest_NQR_line_MHz": 3.31}, "S2": {"Vzz_1e21_V_per_m2": 4.85, "asymmetry": 0.62, "isotope": "33S", "quadrupole_coupling_size_MHz": 8.15, "highest_NQR_line_MHz": 4.33}, "S3": {"Vzz_1e21_V_per_m2": 2.46, "asymmetry": 0.69, "isotope": "33S", "quadrupole_coupling_size_MHz": 4.13, "highest_NQR_line_MHz": 2.22}}}, "structure": {"cell": {"a": 6.717, "b": 6.659, "c": 8.267, "beta": 107.85}, "sites": [["Sr", "2e", 0.23, 0.25, 0.4316], ["Al", "2e", 0.7257, 0.25, 0.7961], ["Ac", "2e", 0.2783, 0.25, 0.9468], ["S", "2e", 0.9023, 0.25, 0.0762], ["S", "2e", 0.9259, 0.25, 0.6268], ["S", "4f", 0.4993, 0.005, 0.2578]], "relaxed_in": "r²SCAN+rVV10", "starting_structure": "a calculated one from the Alexandria database"}, "ground_state": {"method": "r²SCAN+rVV10", "program": "dft", "energy_above_hull_meV_per_atom": 30, "magnetic_order": "none"}, "notes_on_the_results": {"notes": ["By Löwdin's projections, Al's p orbital along the axis of Vzz holds 0.59 electrons, and the two across it 0.57 each on average. These counts move charge from anions to cations, so they compare only between sites with like neighbours, and to about 0.03 electron. In our tests an imbalance of under 0.2 electron followed the gradient poorly."]}, "run_times": {"this_property": ["r²SCAN+rVV10 single point with electric field gradients (14 atoms, 120 k-points): 10 s on 16 vCPUs (Intel Xeon).", "r²SCAN+rVV10 single point (14 atoms, 120 k-points): 8 s on 16 vCPUs (AMD EPYC).", "Together these used 4.8 vCPU-minutes."]}}